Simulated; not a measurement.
{"formula": "Cd4ZnS5", "space_group": "R3m", "property": "band gap under pressure", "method": {"name": "r²SCAN, from cells of slightly less and more volume with the shape and atoms relaxed, at 0 K", "program": "dft", "known_error": "In our tests of r²SCAN on nine mostly stiff crystals without moments, the gap's dE/d ln V was on average 1.0 eV from the measured one and its dE/dP 7 meV per GPa, though a soft crystal's error per GPa can be many times that."}, "notes": ["The remaining notes are on the crystal's structure and ground state.", "The gap in r²SCAN is typically 20 to 30% too narrow, by our tests."], "structure": {"cell": {"a": 4.078, "c": 50.371}, "sites": [["Cd", "3a", 0, 0, 0], ["Cd", "3a", 0, 0, 0.1963], ["Cd", "3a", 0, 0, 0.4019], ["Cd", "3a", 0, 0, 0.5981], ["Zn", "3a", 0, 0, 0.7988], ["S", "3a", 0, 0, 0.0503], ["S", "3a", 0, 0, 0.2465], ["S", "3a", 0, 0, 0.4524], ["S", "3a", 0, 0, 0.6484], ["S", "3a", 0, 0, 0.8449]], "relaxed_in": "r²SCAN", "starting_structure": "a calculated one from the Alexandria database"}, "values": {"gap_slope_with_pressure_meV_per_GPa": 33.9, "gap_slope_with_log_volume_eV": -2.12, "least_direct_gap_slope_with_log_volume_eV": -2.12, "hydrostatic_bulk_modulus_GPa": 62.6}, "ground_state": {"method": "r²SCAN", "program": "dft", "energy_above_hull_meV_per_atom": 24, "band_gap_eV": 1.62, "magnetic_order": "none"}, "notes_on_the_results": {"notes": ["With 2% less and more volume (steps of 0.02 in ln V), and the shape and atoms relaxed, the pressure changes by +1.31 and −1.20 GPa, which is a bulk modulus of 62.6 GPa. Each 1% of volume changes a by 0.36% and c by 0.28%.", "The r²SCAN gap changes by +42 meV when squeezed and by −43 meV when stretched, so dE/d ln V is −2.12 eV and dE/dP is 33.9 meV per GPa.", "The gap stays direct, so the least direct gap has nearly the same slope."]}, "run_times": {"this_property": ["r²SCAN relaxation in a fixed cell, 5 runs (10 atoms, 196 k-points): from 9 s (1 step) to 16 s (5 steps) on 16 vCPUs (AMD EPYC), summing to 58 s.", "r²SCAN single point with band energies, 3 runs (10 atoms, 49 k-points, bands at 19 k-points): 9 to 11 s each on 4 vCPUs (AMD EPYC), summing to 30 s.", "Together these used 17 vCPU-minutes."]}}